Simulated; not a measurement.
{"formula": "CsFe2Cl6", "space_group": "C2", "property": "effective masses", "method": {"name": "r²SCAN+U+rVV10 without spin–orbit coupling or phonons, as the bare bands' conductivity masses, averaged over each edge's carriers at 300 K", "program": "The DFT code and BoltzTraP2 26.3.1"}, "notes": ["A carrier's mass is the harmonic mean over directions.", "The distance to the next band is the least at one k-point, among the states within 0.1 eV of the edge.", "The moments are held in their order, which a real crystal may have lost at 300 K. Another order, even of nearly the same energy, can halve or double a heavy mass.", "Values are capped at 50 mₑ. A heavier mass is only rough, and the interpolation's noise can make it far too light.", "These masses can depend strongly on the U, and with the same U two codes differed by a quarter in one of our tests. Real carriers in such a crystal may hop as small polarons, which are left out.", "The remaining notes are on the crystal's structure and ground state.", "In our tests on five chlorides and bromides, the gap in r²SCAN with a U was up to 1.5 eV too narrow.", "r²SCAN+U+rVV10 can choose the wrong magnetic order, or give one to a crystal that really has none.", "With a U, an order of the d orbitals can distort a crystal far more than it really does."], "caution": "Some of these results are doubtful; see the notes after them.", "structure": {"cell": {"a": 12.925, "b": 14.975, "c": 6.102, "beta": 99.41}, "sites": [["Cs", "2a", 0, 0, 0], ["Cs", "2b", 0, 0.2713, 0.5], ["Fe", "4c", 0.1861, 0.7081, 0.9089], ["Fe", "4c", 0.1926, 0.5539, 0.3946], ["Cl", "4c", 0.1052, 0.4389, 0.2337], ["Cl", "4c", 0.1184, 0.8266, 0.7382], ["Cl", "4c", 0.1277, 0.5808, 0.7402], ["Cl", "4c", 0.1318, 0.0614, 0.5373], ["Cl", "4c", 0.1346, 0.6996, 0.2424], ["Cl", "4c", 0.1412, 0.2097, 0.0436]], "relaxed_in": "r²SCAN+U+rVV10 (U = 2.5 eV on Fe)", "starting_structure": "a calculated one from the Alexandria database"}, "values": {"electron_mass_mₑ": 12, "electron_masses_by_direction_mₑ": {"along c": 4.2, "along b": "over 50", "normal to the bc plane": "over 50"}, "electron_density_of_states_mass_mₑ": 9.9, "effective_density_of_conduction_states_at_300_K_per_cm3": 7.8e+20, "distance_to_the_next_conduction_band_of_its_spin_eV": 0.0, "hole_mass_mₑ": 19, "hole_masses_by_direction_mₑ": {"along c": 6.6, "along b": "over 50", "normal to the bc plane": "over 50"}, "hole_density_of_states_mass_mₑ": 11, "effective_density_of_valence_states_at_300_K_per_cm3": 8.6e+20, "distance_to_the_next_valence_band_of_its_spin_eV": 0.0}, "ground_state": {"method": "r²SCAN+U+rVV10", "program": "dft", "energy_above_hull_meV_per_atom": 105, "magnetic_order": "antiferromagnetic"}, "notes_on_the_results": {"notes": ["Electrons: 4.19 mₑ along c, 270 along b and over 7200 normal to the bc plane, with a harmonic mean of 12.4. Their density-of-states mass, with all bands and valleys, is 9.90 mₑ. At the edge's own wavevector, the next band of its spin lies 0.01 eV higher. Among the states within 0.1 eV of the edge, that vertical distance falls to zero.", "Holes: 6.62 mₑ along c, 160 along b and 990 normal to the bc plane, with a harmonic mean of 18.9. Their density-of-states mass, with all bands and valleys, is 10.6 mₑ. At the edge's own wavevector, the next band of its spin lies 0.01 eV lower. Among the states within 0.1 eV of the edge, that vertical distance falls to zero.", "The magnetic cell is twice as large as the crystal's primitive cell. That folds the bands, so the next band can be the same one, brought from another wavevector.", "The remaining notes are on the crystal's structure and ground state.", "The crystal's relaxation began in space group C2/c with 18 atoms in the primitive cell, and didn't keep that symmetry."], "on_the_method": {"known_error": "We have no test on magnets or on bands as narrow as its electrons' and holes', whose masses depend strongly on the functional and the U, and whose real carriers often hop as small polarons."}}, "run_times": {"this_property": ["r²SCAN+U+rVV10 single point with band energies, 7 runs (36 atoms, 40 k-points, spin-polarised): from 40 s (bands at 1 k-point) to 6.0 min (bands at 160 k-points) on 16 vCPUs, summing to 27 min.", "BoltzTraP2, band interpolation and Boltzmann transport (36 atoms, 24 bands, 57 irreducible k-points): 4 s on 4 vCPUs (AMD EPYC).", "Together these used 7.3 vCPU-hours."]}}